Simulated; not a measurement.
{"formula": "Nb3Ru3Pd2", "space_group": "Pmmm", "property": "electric field gradients and quadrupole couplings", "method": {"name": "r²SCAN", "program": "dft", "known_error": "In our tests on 74 crystals, 83 quadrupole couplings of various elements lay typically 10% from the measured ones, and within 25% four times in five, though small ones can be far off."}, "caution": "Some of these results are doubtful; see the notes after them.", "values": {"sites": null}, "structure": {"cell": {"a": 3.886, "b": 3.936, "c": 8.02}, "sites": [["Nb", "1a", 0, 0, 0], ["Nb", "2r", 0, 0.5, 0.2733], ["Ru", "1c", 0, 0, 0.5], ["Ru", "1f", 0.5, 0.5, 0], ["Ru", "1h", 0.5, 0.5, 0.5], ["Pd", "2s", 0.5, 0, 0.2564]], "relaxed_in": "r²SCAN", "starting_structure": "a calculated one from the Alexandria database"}, "ground_state": {"method": "r²SCAN", "program": "dft", "energy_above_hull_meV_per_atom": 99, "magnetic_order": "none"}, "notes_on_the_results": {"notes": ["The gradients are for atoms at rest. Vzz is the tensor's principal value of largest size, in 10²¹ V/m², and η its asymmetry. C_Q is the size of eQVzz/h, for ⁹³Nb, which has spin 9/2 and Q = −320 mb (Stone, IAEA, INDC(NDS)-0833, 2021). A site's number counts its element's sites in the structure's order. None is given as a value, since a gradient at Nb didn't settle.", "The gradient at Nb1 didn't settle, since its Vzz of about +0.11 changes by 0.06 on a coarser mesh of k-points.", "At Nb2, Vzz = −1.80 along c and η = 0.26, so ⁹³Nb has C_Q = 13.9 MHz and its highest NQR line at 2.31 MHz.", "By Löwdin's projections, Nb2's d orbitals hold 4.18 electrons, and dxy + dx²−y² − (dxz + dyz)/2 − dz² is −0.09, with z along the axis of Vzz. These counts move charge from anions to cations, so they compare only between sites with like neighbours, and to about 0.03 electron. A positive imbalance makes Vzz more positive, but uneven p orbitals, which aren't counted, often outweigh it.", "Vzz at other sites: Ru1 +1.44, Ru2 −2.21 (with η = 0.89, so of unsure sign), Ru3 −2.14, Pd −2.10.", "At another element's site that isn't called unsure, a coarser mesh of k-points may change the gradient by up to a quarter, or by 0.04 × 10²¹ V/m² where it is small."]}, "run_times": {"this_property": ["r²SCAN single point with electric field gradients, 2 runs (8 atoms): 10 s (1,408 k-points) and 16 s (3,150 k-points) on 16 vCPUs (AMD EPYC).", "r²SCAN single point (8 atoms, 672 k-points): 73 s on 4 vCPUs (Intel Xeon).", "Together these used 12 vCPU-minutes."]}}